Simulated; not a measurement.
{"formula": "MgIr3(SO4)6", "space_group": "R3", "property": "magnetic moments under pressure", "method": {"name": "r²SCAN, from cells of slightly less and more volume with the shape and atoms relaxed, at 0 K", "program": "dft", "known_error": "In our tests of r²SCAN on three strongly magnetic metals, the net moment's fall with pressure was within 12% of the measured one in two of them, but three times too small in YFe₂, and in 29 crystals whose d ln m/d ln V was 1 or more, another meta-GGA found no magnetic order in half, and typically differed by a factor of two in the rest."}, "notes": ["The values leave out spin–orbit coupling.", "The remaining notes are on the crystal's structure and ground state.", "Without a U, r²SCAN can turn an insulating oxide or halide with moments into a metal.", "r²SCAN can give a metal moments that are too large, or that the real one lacks, and can choose the wrong order."], "caution": "The crystal's structure or ground state is in some doubt; see the notes after the results.", "structure": {"cell": {"a": 8.137, "c": 22.335}, "sites": [["Mg", "3a", 0, 0, 0.0001], ["Ir", "3a", 0, 0, 0.2063], ["Ir", "3a", 0, 0, 0.5128], ["Ir", "3a", 0, 0, 0.714], ["S", "9b", 0.0006, 0.2966, 0.6075], ["S", "9b", 0.043, 0.6683, 0.7764], ["O", "9b", 0.0102, 0.8041, 0.0545], ["O", "9b", 0.0558, 0.2218, 0.9443], ["O", "9b", 0.0947, 0.2355, 0.5613], ["O", "9b", 0.0955, 0.535, 0.9259], ["O", "9b", 0.1184, 0.4555, 0.333], ["O", "9b", 0.1685, 0.7185, 0.4372], ["O", "9b", 0.1866, 0.7627, 0.8253], ["O", "9b", 0.1967, 0.762, 0.1267]], "relaxed_in": "r²SCAN", "starting_structure": "a guess, made by putting other elements into another crystal's structure, and relaxing or resizing it with learned potentials"}, "values": {"log_moment_slope_with_log_volume": null, "hydrostatic_bulk_modulus_GPa": 67.1}, "ground_state": {"method": "r²SCAN", "program": "dft", "energy_above_hull_meV_per_atom": 0, "magnetic_order": "ferromagnetic"}, "notes_on_the_results": {"notes": ["With 2% less and more volume (steps of 0.02 in ln V), and the shape and atoms relaxed, in the same magnetic order, the pressure changes by +1.40 and −1.28 GPa, which is a bulk modulus of 67.1 GPa. Each 1% of volume changes a by 0.38% and c by 0.25%.", "The moments are too weak for a slope, at 0.032 μB per atom. From the squeezed cell to the stretched one, the integral of the spin density's size is 0.032, 0.032 and 0.032 μB per atom.", "The remaining notes are on the crystal's structure and ground state.", "The Ir ions lie on a symmetry axis and, by a rough count from the net moment, may have their d level partly filled. Uniform strains that split it led to no clearly lower state, but no run started from a Jahn–Teller distortion that alternates from ion to ion. So r²SCAN could have missed a gap that needs such a distortion, or an order of the orbitals or charges.", "The ground state's Fermi level lies less than 0.1 eV below a gap of about 2.4 eV, with 1 hole between them for every 34 atoms. A functional without exact exchange, or a high symmetry, can spread out a carrier that the real crystal traps.", "Spin–orbit coupling takes the ground state's density of states at the Fermi level from 0.26 to 0.42 per eV per atom.", "Spin–orbit coupling takes the ground state's largest spin moment from 0.27 to 0.13 μB."]}, "run_times": {"this_property": ["r²SCAN relaxation in a fixed cell, 5 runs (34 atoms, 6×6×6 k-mesh, spin-polarised): from 2.1 min (4 steps) to 3.8 min (6 steps) on 16 vCPUs (AMD EPYC), summing to 15 min."]}}